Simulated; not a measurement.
{"formula": "LaCoB3O7", "space_group": "Cmme", "property": "surface energy and band edges", "of": {"face": "(2 2 1)", "termination": "2 O, with B at 0.55 Å beneath it as cut"}, "method": {"name": "r²SCAN+U (U = 2.3 eV on Co) on a slab, with HSE06 for the band edges that are marked so", "program": "dft", "known_error": "Magnets with a gap are untested, and on ten faces of other crystals ionisation energies were on average 0.8 eV too low in r²SCAN and 0.4 eV off in HSE06, and up to 1.7 and 1.1 too low. No slab in those tests had a U."}, "notes": ["The slab was started in the crystal's magnetic order, and no other was tried at the face.", "The moments are sizes, for each element's outermost atoms, however deep those lie. Each is within a sphere whose radius is about 0.4 of its atom's shortest bond, so a change in that bond at the face changes the value by that alone.", "The cut parts a slightly buckled plane of atoms, and a face that ends in the whole plane can have very different values.", "The slab is bare and stoichiometric. A learned potential (PET-OMat) chose its cut and starting positions, from which r²SCAN+U relaxed it, with its middle held. A reconstruction may have been missed.", "The remaining notes are on the crystal's structure and ground state.", "In our tests on oxides, the gap in r²SCAN with a U missed measured ones by 0.5 eV on average, and was about as often too wide as too narrow.", "r²SCAN+U can choose the wrong magnetic order, or give one to a crystal that really has none."], "caution": "Some of these results are doubtful; see the notes after them.", "structure": {"cell": {"a": 8.038, "b": 11.854, "c": 4.652}, "sites": [["La", "4e", 0.25, 0.25, 0], ["Co", "4c", 0, 0, 0], ["B", "4b", 0.25, 0, 0.5], ["B", "8m", 0, 0.1352, 0.4601], ["O", "4g", 0, 0.25, 0.3262], ["O", "8m", 0, 0.14, 0.7624], ["O", "16o", 0.1476, 0.0764, 0.321]], "relaxed_in": "r²SCAN+U (U = 2.3 eV on Co)", "starting_structure": "a guess, made by putting other elements into another crystal's structure, and relaxing or resizing it with learned potentials", "slab": {"atoms": 288, "thickness_A": 16.2, "surface_cell": {"a": 12.3, "b": 14.32, "gamma": 111.5}}}, "values": {"surface_energy_J_per_m2": 0.96, "ionisation_energy_eV": 6.05, "electron_affinity_eV": 2.95, "ionisation_energy_hse06_eV": 6.63, "electron_affinity_hse06_eV": 2.46, "gap_at_face_eV": 3.1, "tensile_surface_stress_averaged_over_directions_N_per_m": 1.3, "outer_atoms_move_out_from_slab_middle_A": {"O": -0.07}, "moment_within_spheres_of_topmost_atoms_μB": {"Co": 2.52}, "their_moment_within_spheres_in_the_crystal_μB": {"Co": 2.56}}, "ground_state": {"method": "r²SCAN+U", "program": "dft", "energy_above_hull_meV_per_atom": 0, "magnetic_order": "antiferromagnetic"}, "notes_on_the_results": {"notes": ["In HSE06 the crystal and the slab may have their open shells in different states, so its band edges are less sure.", "The cut breaks 9.8 La–O (2.52 to 2.67 Å), 4.9 B–O (1.48 to 1.52 Å) and 4.9 Co–O (1.99 to 2.11 Å) bonds per nm², for the two new faces together.", "In the slab's middle, the orbitals that have a U started from the crystal's own filling. Near its faces they went on from a thinner slab's, which had started from that too. The free atoms were slightly shaken. Some or all of the outer Co ions ended in another filling than the crystal's. The outer ions' other fillings weren't searched, and one may lie lower."]}, "run_times": {"this_property": ["The learned potential PET-OMat, first guess at the structure, which DFT may not use (48 atoms): 13 s on 4 vCPUs (AMD EPYC).", "The learned potential PET-OMat, screening and relaxations of candidate slabs, 5 runs: from 2.5 min (at most 96 atoms, 1 face) to 11 min (at most 200 atoms, 7 faces) on 16 vCPUs (AMD EPYC), summing to 31 min.", "r²SCAN+U relaxation in a fixed cell, 5 runs (spin-polarised): from 46 s (48 atoms, 36 k-points, 5 steps) to 24 min (192 atoms, 4 k-points, cell with vacuum, 8 steps) on 16 vCPUs, summing to 34 min.", "r²SCAN+U relaxation in a fixed cell (288 atoms, 4 k-points, spin-polarised, cell with vacuum, 6 steps): 30 min on 32 vCPUs (Intel Xeon).", "r²SCAN+U single point, 16 runs (spin-polarised): from 11 s (48 atoms, 36 k-points) to 8.9 min (144 atoms, 9 k-points, cell with vacuum) on 16 vCPUs, summing to 52 min.", "r²SCAN+U single point, 2 runs (144 atoms, 49 k-points, spin-polarised, cell with vacuum): 15 to 46 min each on 32 vCPUs.", "r²SCAN+U single point with band energies, 4 runs (spin-polarised): from 6 s (48 atoms, 16 k-points, bands at 1 k-point) to 14 min (288 atoms, 4 k-points, bands at 14 k-points, cell with vacuum) on 16 vCPUs, summing to 23 min.", "HSE06 single point with band energies (48 atoms, 16 k-points, bands at 1 k-point, spin-polarised): 27 s on 16 vCPUs (AMD EPYC).", "HSE06 single point, 2 runs (spin-polarised, cell with vacuum): 1.8 h (192 atoms, 1 k-point) and 2.9 h (96 atoms, 4 k-points) on 32 vCPUs (Intel Xeon).", "Together these used 236 vCPU-hours.", "These runs were for 5 cuts of its faces together."]}}